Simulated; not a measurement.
{"formula": "ZnSnO3", "space_group": "R3c", "property": "point defect", "of": {"defect": "interstitial H"}, "method": {"name": "HSE06 supercell at one k-point, with the atoms held where r²SCAN left them after a search in PBEsol, and corrected for its size", "program": "VASP 6.6.1, with our DFT code for the band gap and the permittivities, and pydefect 0.10.1 for the correction", "known_error": "Hydrogen's levels were 0.09 eV from measured ones on average in eight semiconductors, though in wide gaps it came out deep where a shallow state is also seen."}, "notes": ["Charges from +1 to −1 were calculated, in a supercell of 80 atoms whose images lie 10.5 Å apart. There, at one mean-value k-point, away from Γ, VASP relaxed ten defect structures with PBEsol, and then, with r²SCAN, the best at each charge that the defect held. A relaxation stops, often at its first step in the second functional, once it is predicted to gain under 4 meV more in the first or 8 meV in the second, and that gain is counted. One that runs out of steps may have up to 50 meV left. The size correction (after Kumagai and Oba) uses a static permittivity of 13 to 22 by axis.", "Only its likeliest places were calculated, so a lower one may have been missed. Only the nearest neighbours are listed, so longer bonds may be left out.", "The remaining notes are on the crystal's structure and ground state.", "The gap of an oxide of Zn, Cd, In or tetravalent Sn in r²SCAN is often half the real one."], "caution": "Some of these results are doubtful; see the notes after them.", "values": {"host_band_gap_eV": 3.14, "stable_charges": [1, 0], "transition_levels": [{"charges": "+1/0", "above_valence_band_eV": 3.13, "below_conduction_band_eV": 0.01, "kind": "shallow donor"}]}, "structure": {"cell": {"a": 5.27, "c": 14.02}, "sites": [["Zn", "6a", 0, 0, 0], ["Sn", "6a", 0, 0, 0.2179], ["O", "18b", 0.0358, 0.3569, 0.2876]], "relaxed_in": "r²SCAN", "starting_structure": "a calculated one from the Materials Project"}, "ground_state": {"method": "r²SCAN", "program": "our DFT code", "energy_above_hull_meV_per_atom": 32, "magnetic_order": "none"}, "notes_on_the_results": {"notes": ["VASP then ran HSE06 on two of the defect's structures and on the perfect cell, with the atoms held. Those are the states that were stable in r²SCAN or might become so, and the hybrid hasn't tested any other charge. The valence-band top is the perfect cell's highest level, moved by r²SCAN's step from its k-point to the true top, and the gap of 3.1 eV is HSE06's by our DFT code. These values leave out spin–orbit coupling, which hardly changes the ground state's gap.", "As the Fermi level rises through the gap, the defect's charge goes from +1 to 0. (+1/0) is shallow: no deeper state of its electron was found, and a hydrogen-like model with a calculated band mass of 0.23 free-electron masses binds it by roughly 0.013 eV. No negative state was found to be stable in the gap.", "Counting from the valence-band top, the study from r²SCAN's energies, in the same gap, has (+1/0) shallow, about 0.013 eV from the conduction-band bottom by a hydrogen-like model.", "At a charge of +1, it has 1 O at 1.05 Å.", "In HSE06 some of the charge is in a band at a charge of 0, so that state is left out.", "These further numbers aren't settled. A state at a charge of 0 isn't counted, since some of the charge is in a band. If it is counted, then by HSE06's own states, at +1 and 0, (+1/0) lies 0.87 eV inside the conduction band. The energy of so spread an electron depends on the cell. At its one k-point, the perfect crystal's lowest empty level lies 1.11 eV above the conduction-band bottom, and the electron gains up to 0.15 eV by exchange with itself.", "A shallow level's depth isn't the hybrid's own, since the model takes its mass and permittivity from the study in r²SCAN. HSE06 often makes so wide a gap too narrow, by a few tenths of an eV or, in the widest, by over 2 eV, so levels may lie further from one edge or both than is given, and one just inside the true gap may be missed.", "The remaining notes are on the crystal's structure and ground state.", "Only estimates put some other structures of this formula higher, so one may still be lower. They rest partly on a stored DFT result in VASP's r²SCAN+rVV10, shifted by a fit to the scale of our DFT code's r²SCAN, and partly on a structure that a learned potential relaxed, and DFT didn't."]}, "run_times": {"this_property": ["Our DFT code, r²SCAN single point (10 atoms, 108 k-points): 4 s on 4 vCPUs (AMD EPYC).", "Our DFT code, HSE06 single point (10 atoms, 108 k-points): 14 s on 16 vCPUs (Intel Xeon).", "Our DFT code, r²SCAN single point with band energies (10 atoms, 196 k-points, bands at 4 k-points): 5 s on 4 vCPUs (AMD EPYC).", "Our DFT code, r²SCAN DFPT Γ-point phonons, permittivity and Born charges with their ground state (10 atoms, 5×5×5 k-mesh, further k-points of its own for the field's response): 28 s on 16 vCPUs (AMD EPYC).", "pydefect, finite-size charge corrections, 14 runs: 2 s each on 4 vCPUs, summing to 28 s.", "Its runs, timed or not, include those on the perfect crystal, and the semilocal search for the defect's structures."]}}